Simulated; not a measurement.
{"formula": "AgIn", "space_group": "P-6m2", "property": "optical response and colour of a metal", "method": {"name": "r²SCAN", "program": "dft", "known_error": "In our tests on 21 metals, its reflectance near 633 nm missed the measured one by 4 percentage points in the median, but by 19 to 28 in copper, TiN and AuAl₂, and in an earlier test by 38 in VN."}, "notes": ["The spectrum is that of independent particles, without local fields or spin–orbit coupling. The free electrons' damping isn't calculated, but taken as 0.1 eV. The transitions between bands are smeared by 0.1 eV, and their lifetimes, which would smooth peaks and dips, are left out.", "A reflectance is a flat surface's at normal incidence, and the colour is that of its mirror reflection in daylight. They and ε are means over polarisations. The film is free-standing and has that mean ε, and the sunlight is AM1.5G. The sphere is far smaller than the wavelength, and a value for a range is a mean over photon energy.", "r²SCAN puts the filled d bands of Ag too high, so any transitions from them begin too low, in a true metal by some tenths of an eV.", "The lowest plasmon is taken as the first energy at which ε₁ rises through zero with an ε₂ under 2, or under 5 if that zero is sharp. The strongest peak of energy loss can lie far higher. Over 8 eV ε₁ often grazes zero, so the plasmon can be many eV wide, and another zero could have counted. Its energy hasn't been tested against measurement."], "structure": {"cell": {"a": 3.21, "c": 4.607}, "sites": [["Ag", "1a", 0, 0, 0], ["In", "1d", "1/3", "2/3", 0.5]], "relaxed_in": "r²SCAN", "starting_structure": "a calculated one from the Alexandria database"}, "values": {"unscreened_plasma_energy_of_free_electrons_eV": 7.69, "least_unscreened_plasma_energy_over_polarisations_eV": 7.45, "polarisation_of_plasmon_and_onset": "none, as they are those of the mean ε", "lowest_plasmon_eV": 10.73, "interband_onset_eV": null, "reflectance_percent": {"450 nm": 82, "550 nm": 79, "633 nm": 79, "650 nm": 79}, "permittivity_at_633_nm": {"ε1": -26, "ε2": 20}, "interband_ε2": {"0.5 eV": 15, "0.75 eV": 76, "1 eV": 87, "1.25 eV": 54, "1.5 eV": 27, "2 eV": 18, "3 eV": 7.0, "5 eV": 2.2}, "plasmonic_quality_−ε1/ε2_at_633_nm": 1.3, "colour_CIELAB": {"L*": 91, "a*": 1, "b*": -2, "C*": 2}, "sunlight_absorbed_by_an_opaque_piece_percent": 19, "daylight_through_a_10_nm_film_percent": 19, "width_of_hyperbolic_range_eV": 0.0, "absorption_of_a_small_sphere_in_water_um2_per_um3": {"400 to 700 nm": 7.7, "700 to 1350 nm": 2.1}, "mean_interband_ε2_from_800_to_2500_nm": 58}, "ground_state": {"method": "r²SCAN", "program": "dft", "energy_above_hull_meV_per_atom": 71, "magnetic_order": "none"}, "notes_on_the_results": {"notes": ["The free electrons' plasma energy is 7.69 eV (7.8 across c and 7.4 along c). With the transitions between bands, the lowest plasmon lies at 10.73 eV, where the mean ε₁ rises through zero and ε₂, with the free electrons' part, is 0.97.", "Up to 8 eV, the mean ε₂ of the transitions between bands has a local peak of 97 at 0.9 eV. It is already over 1 at 0.3 eV, the lowest energy that is looked at, so no onset is given. A clear window, in which it stays under 1 just above the plasmon, is looked for only where the plasmon lies under 5 eV.", "At 633 nm, by axis, ε is −34 + 19i across c and −10 + 21i along c. Depending on the polarisation, it reflects 86% across c and 65% along c, a contrast of 20 points by the unrounded values.", "Between 0.5 and 5 eV, a small sphere of it in water absorbs with its most prominent peak at 4.84 eV, where its cross-section for each volume is 261 μm² per μm³ and ε is −3.4 + 1.6i for the polarisation that absorbs most. The sphere's plasmon needs ε₁ near −3.5 and a small ε₂.", "The remaining notes are on the crystal's structure and ground state.", "Another structure of this formula, one from Alexandria in space group Pnma, lies 36 meV per atom below the crystal."]}, "run_times": {"this_property": ["r²SCAN single point with independent-particle optics (2 atoms, 1,960 k-points, 30 bands, k·p interpolation between the k-points): 35 s on 4 vCPUs (Intel Xeon)."]}}